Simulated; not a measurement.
{"formula": "C14H6K2O18Tb2", "space_group": "P-1", "property": "effective masses", "method": {"name": "r²SCAN+rVV10 without spin–orbit coupling or phonons, as the bare bands' conductivity masses, averaged over each edge's carriers at 300 K", "program": "Our DFT code and BoltzTraP2 26.3.1"}, "notes": ["A carrier's mass is the harmonic mean over directions.", "The distance to the next band is the least at one k-point, among the states within 0.1 eV of the edge.", "A density-of-states mass gives the effective density of states at 300 K, and can lie under the conductivity mass where a band isn't parabolic.", "Real 4f levels, which are left out, can lie within the gap, and then take the place of a band edge.", "Values are capped at 50 mₑ. A heavier mass is only rough, and the interpolation's noise can make it far too light.", "Coordinates of k are in the reciprocal axes of the conventional cell.", "The remaining notes are on the crystal's structure and ground state.", "Tb is calculated as trivalent, with its 4f electrons held in the core, so their moment and levels are left out. Its PAW file is pslibrary's, regenerated with an added f projector that was set by agreement with VASP.", "Tb's filled 4f level can really lie above the anions' bands, and narrow the gap greatly.", "The gap in r²SCAN+rVV10 is usually too narrow, unless a real 4f level lies inside it."], "caution": "Some of these results are doubtful; see the notes after them.", "structure": {"cell": {"a": 6.619, "b": 7.488, "c": 10.797, "alpha": 100.44, "beta": 103.08, "gamma": 106.99}, "sites": [["K", "2i", 0.1317, 0.3765, 0.3966], ["Tb", "2i", 0.1313, 0.8463, 0.2467], ["H", "2i", 0.1344, 0.1754, 0.1102], ["H", "2i", 0.363, 0.2307, 0.2249], ["H", "2i", 0.4399, 0.7848, 0.9357], ["C", "2i", 0.0315, 0.4375, 0.045], ["C", "2i", 0.2964, 0.4799, 0.7259], ["C", "2i", 0.3682, 0.1316, 0.8067], ["C", "2i", 0.4004, 0.4858, 0.8671], ["C", "2i", 0.4346, 0.3246, 0.9042], ["C", "2i", 0.466, 0.6594, 0.964], ["C", "2i", 0.484, 0.0995, 0.5085], ["O", "2i", 0.0078, 0.2667, 0.9883], ["O", "2i", 0.1009, 0.5146, 0.1662], ["O", "2i", 0.1116, 0.3472, 0.6625], ["O", "2i", 0.1649, 0.0363, 0.7561], ["O", "2i", 0.2089, 0.1383, 0.1853], ["O", "2i", 0.3065, 0.1017, 0.4378], ["O", "2i", 0.3635, 0.759, 0.4089], ["O", "2i", 0.392, 0.6088, 0.6789], ["O", "2i", 0.4797, 0.9259, 0.2138]], "relaxed_in": "r²SCAN+rVV10", "starting_structure": "a measured one from the Crystallography Open Database"}, "values": {"electron_mass_mₑ": 4.6, "electron_masses_by_direction_mₑ": {"along a": 1.5, "normal to the ab plane": "over 50", "at 16° from the normal to the ac plane": "over 50"}, "electron_density_of_states_mass_mₑ": 9.0, "effective_density_of_conduction_states_at_300_K_per_cm3": 6.8e+20, "conduction_bottom_at": "zone-boundary point k = (0, 0.5, −0.5)", "distance_to_the_next_conduction_band_eV": 0.38, "hole_mass_mₑ": 8.4, "hole_masses_by_direction_mₑ": {"at 2° from a": 3.4, "at 15° from b": 17, "normal to the ab plane": "over 50"}, "hole_density_of_states_mass_mₑ": 7.2, "effective_density_of_valence_states_at_300_K_per_cm3": 4.9e+20, "valence_top_at": "Γ", "distance_to_the_next_valence_band_eV": 0.13}, "ground_state": {"method": "r²SCAN+rVV10", "program": "our DFT code", "energy_above_hull_meV_per_atom": 98, "magnetic_order_without_4f_moments": "none"}, "notes_on_the_results": {"notes": ["The conduction band comes within 0.02 eV of its bottom at the zone-boundary point k = (0, 0, 0.5) too.", "Electrons, whose edge lies at the zone-boundary point k = (0, 0.5, −0.5): 1.53 mₑ along a, 370 normal to the ab plane and 580 at 16° from the normal to the ac plane, with a harmonic mean of 4.57. Their band comes within 0.02 eV of that edge at the zone-boundary point k = (0, 0, 0.5), where the gap counts as direct. Their density-of-states mass, with all bands and valleys, is 8.98 mₑ. At the edge's own wavevector, the next band lies 0.51 eV higher. Among the states within 0.1 eV of the edge, that vertical distance falls to about 0.38 eV.", "The valence band comes within 0.02 eV of its top at the zone-boundary point k = (0, 0, 0.5) too.", "Holes, whose edge lies at Γ: 3.39 mₑ at 2° from a, 17.1 at 15° from b and 410 normal to the ab plane, with a harmonic mean of 8.43. Their band comes within 0.02 eV of that edge at the zone-boundary point k = (0, 0, 0.5), where the gap counts as direct. Their density-of-states mass, with all bands and valleys, is 7.22 mₑ. At the edge's own wavevector, the next band lies 0.24 eV lower. Among the states within 0.1 eV of the edge, that vertical distance falls to about 0.13 eV."], "on_the_method": {"known_error": "We have no test on bands as narrow as its electrons' and holes', whose masses depend strongly on the functional, and whose real carriers often hop as small polarons."}}, "run_times": {"this_property": ["Our DFT code, r²SCAN+rVV10 single point with band energies, 6 runs (42 atoms, 24 k-points): from 13 s (bands at 1 k-point) to 45 s (bands at 320 k-points) on 16 vCPUs, summing to 3.5 min.", "BoltzTraP2, band interpolation and Boltzmann transport (42 atoms, 7 bands, 591 irreducible k-points): 5 s on 4 vCPUs (AMD EPYC).", "Together these used 57 vCPU-minutes."]}}